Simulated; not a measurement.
{"series": "O, at the dangling bond that H159 leaves in a stack of Si₃N₄ on the polar faces of Al₀.₂₅Ga₀.₇₅N, and in stacks of the same bonding, by the channel's share of Al", "what_changes": "the channel's share of Al", "about": "These values are gathered from the members' own records, and the series may have further members that aren't given here. A pair of members is compared in the methods that have both. The methods disagree on it if two put it in opposite orders, each by more than any stated margin, and it's otherwise too close to tell if one is within that margin. Signs are counted likewise. A percentage is null where the mean size is within the margin. Agreement between methods doesn't show that they're right.", "quantities": [{"quantity": "the binding energy against the free atoms or radicals, in eV, with the Fermi level at mid-gap in the material that each member names", "methods_and_checks": [{"for": ["0%: a dangling bond on Ga, backed by three N, with GaN"], "about": "Plane-wave PAW DFT, with waves that fade out about a cutoff of 510 eV and end at 561, the one k-point (¼, ¼, ¼) and 0.01 eV of Gaussian smearing. The meta-GGA r²SCAN and the screened hybrid HSE06 each relaxed all the atoms, at a fixed lattice. The learned potential PET-MAD proposed the forms. Each defect is in its lowest held charge, and a group such as OH is whole unless a note says otherwise. A layer's band edges are calculated apart, in the same functional on a k-mesh, and lined up by the potential at its inner atoms. They are the bulk material's, and lack a thin layer's confinement, though a monolayer's are those of the lone sheet. A crystal's have r²SCAN's shift from spin–orbit coupling, which nothing else has, and a glass's lie in the tails of its bands. Against 10 measured activation energies of H₂'s reaction with dangling bonds and of the H's loss, with zero-point terms, HSE06 was 0.35 eV off on average (16% of their size). That missed our marks, but beat predicting no change between like cases. The others' mean misses were: HISS 0.36 eV (17%), r²SCAN 0.39 eV (18%). At the Si and Ge of a channel, its barriers counted from H₂ in the gas were on average 0.33 eV too low (21%), and its energies to free an H atom 0.48 eV too high (18%). Some of the measured barriers count from H₂ dissolved in the oxide, which could move that first error by 0.1 eV (6%) either way. Those are all in Si, SiGe, SiC or SiO₂, and no other material's, passivant's or step's energy was checked. r²SCAN's anharmonic X–H stretches were on average 2.6% from 12 measured ones, some of them on free surfaces. That failed our check, as it did no better between like cases than predicting no change. Against 10 measured levels of dangling bonds at Si and SiC under SiO₂, HSE06 was 0.58 eV off on average (28% of the gap). That failed our check, as it did no better between like cases than predicting no change. On Si its +1/0 levels were on average 0.31 eV too low (28%), and its 0/−1 levels 0.13 eV too high (12%). On SiC those of a C adatom over a second-layer C, which may not be the measured centre, were 2.01 eV too high (62%). On the hollow site, which was tried afterwards, its +1/0 level was 0.43 eV too low (13%), and its 0/−1 level 0.92 eV too high (28%). Against 46 measured levels of main-group defects in bulk crystals, placed in the middle of such stacks' channels, HSE06 gave a value for 43, and was 0.13 eV off on average (7% of the gap). That missed our marks, but beat predicting no change between like cases. Against 24 measured levels of transition metals placed likewise, HSE06 was 0.18 eV off on average (13% of the gap). That passed our check. Against 9 measured levels in insulators, which are less surely assigned, HSE06 gave a value for 7, and was 0.54 eV off on average (8% of the insulator's calculated gap), mostly too low. That missed our marks, but beat predicting no change between like cases. Against 36 measured valence offsets at insulators, HSE06 was 0.73 eV off on average (36% of their size), mostly too low. That missed our marks, but beat predicting no change between like cases. HSE06's isotropic hyperfine couplings were a median of 22% from 9 measured ones. That missed our marks, but beat predicting no change between like cases. For Si₃N₄ on the polar faces of GaN, the HSE06 barrier for holes from amorphous Si₃N₄ into GaN, at its (0001) face, is 0.10 eV (23%) over the median of 4 laboratories' measurements, which span 1.6 eV. For Si₃N₄ on the polar faces of GaN, the HSE06 barrier for holes from GaN into amorphous Si₃N₄, at its (000-1) face, is 0.51 eV (11% of the latter layer's calculated gap) under the median of 2 laboratories' measurements. At the nitride's K centre (a dangling bond on Si with three N behind it), HSE06 had the neutral's spin on that Si, as measured, at 6 of 6 sites, and the measured negative U at 2 of 6 sites (with no value at 1). The mean of its two levels was 1.22 eV too low (27% of the gap). This is no independent check. "}, {"for": ["25%: a dangling bond on Al, backed by three N, with Al₀.₂₅Ga₀.₇₅N"], "about": "Plane-wave PAW DFT, with waves that fade out about a cutoff of 510 eV and end at 561, the one k-point (¼, ¼, ¼) and 0.01 eV of Gaussian smearing. The meta-GGA r²SCAN and the screened hybrid HSE06 each relaxed all the atoms, at a fixed lattice. The learned potential PET-MAD proposed the forms. Each defect is in its lowest held charge, and a group such as OH is whole unless a note says otherwise. A layer's band edges are calculated apart, in the same functional on a k-mesh, and lined up by the potential at its inner atoms. They are the bulk material's, and lack a thin layer's confinement, though a monolayer's are those of the lone sheet. A crystal's have r²SCAN's shift from spin–orbit coupling, which nothing else has, and a glass's lie in the tails of its bands. Against 10 measured activation energies of H₂'s reaction with dangling bonds and of the H's loss, with zero-point terms, HSE06 was 0.35 eV off on average (16% of their size). That missed our marks, but beat predicting no change between like cases. The others' mean misses were: HISS 0.36 eV (17%), r²SCAN 0.39 eV (18%). At the Si and Ge of a channel, its barriers counted from H₂ in the gas were on average 0.33 eV too low (21%), and its energies to free an H atom 0.48 eV too high (18%). Some of the measured barriers count from H₂ dissolved in the oxide, which could move that first error by 0.1 eV (6%) either way. Those are all in Si, SiGe, SiC or SiO₂, and no other material's, passivant's or step's energy was checked. r²SCAN's anharmonic X–H stretches were on average 2.6% from 12 measured ones, some of them on free surfaces. That failed our check, as it did no better between like cases than predicting no change. Against 10 measured levels of dangling bonds at Si and SiC under SiO₂, HSE06 was 0.58 eV off on average (28% of the gap). That failed our check, as it did no better between like cases than predicting no change. On Si its +1/0 levels were on average 0.31 eV too low (28%), and its 0/−1 levels 0.13 eV too high (12%). On SiC those of a C adatom over a second-layer C, which may not be the measured centre, were 2.01 eV too high (62%). On the hollow site, which was tried afterwards, its +1/0 level was 0.43 eV too low (13%), and its 0/−1 level 0.92 eV too high (28%). Against 46 measured levels of main-group defects in bulk crystals, placed in the middle of such stacks' channels, HSE06 gave a value for 43, and was 0.13 eV off on average (7% of the gap). That missed our marks, but beat predicting no change between like cases. Against 24 measured levels of transition metals placed likewise, HSE06 was 0.18 eV off on average (13% of the gap). That passed our check. Against 9 measured levels in insulators, which are less surely assigned, HSE06 gave a value for 7, and was 0.54 eV off on average (8% of the insulator's calculated gap), mostly too low. That missed our marks, but beat predicting no change between like cases. Against 36 measured valence offsets at insulators, HSE06 was 0.73 eV off on average (36% of their size), mostly too low. That missed our marks, but beat predicting no change between like cases. HSE06's isotropic hyperfine couplings were a median of 22% from 9 measured ones. That missed our marks, but beat predicting no change between like cases. For Si₃N₄ on the polar faces of Al₀.₂₅Ga₀.₇₅N, the HSE06 barrier for holes from Al₀.₂₅Ga₀.₇₅N into amorphous Si₃N₄, at its (0001) face, is 0.83 eV (19% of the latter layer's calculated gap) under one laboratory's measurement. For Si₃N₄ on the polar faces of Al₀.₂₅Ga₀.₇₅N, the HSE06 barrier for electrons from Al₀.₂₅Ga₀.₇₅N into amorphous Si₃N₄, at its (0001) face, is 0.70 eV (94%) over one laboratory's measurement. At the nitride's K centre (a dangling bond on Si with three N behind it), HSE06 had the neutral's spin on that Si, as measured, at 6 of 6 sites, and the measured negative U at 2 of 6 sites (with no value at 1). The mean of its two levels was 1.22 eV too low (27% of the gap). This is no independent check. "}], "members": [{"member": "0%: a dangling bond on Ga, backed by three N, with GaN", "note": "At mid-gap HSE06 has the charge +1 when bare, and −1 with the passivant. The stack was built round an H atom at this site, so a larger passivant may have less room than one that was there as the insulator grew. In HSE06 the passivant isn't only a cap, as it also bonds to other atoms: in charge +1 and 0, Si229; in charge −1, Si194. Such a charge's energies aren't those of one bond. With the passivant: In HSE06's charge +1, 0 and −1 one of the stack's own H atoms has left its bond (N155–H156), which makes another defect. Its energy and levels include that reaction.", "HSE06": 5.58, "HISS": 5.7, "r²SCAN": 6.25}, {"member": "25%: a dangling bond on Al, backed by three N, with Al₀.₂₅Ga₀.₇₅N", "note": "At mid-gap HSE06 has the charge +1 when bare, and −1 with the passivant. The stack was built round an H atom at this site, so a larger passivant may have less room than one that was there as the insulator grew. In HSE06 the passivant isn't only a cap, as it also bonds to other atoms: in charge −1, Si194. Such a charge's energies aren't those of one bond. With the passivant: In HSE06's charge −1 one of the stack's own H atoms has left its bond (N185–H186), which makes another defect. Its energy and levels include that reaction.", "HSE06": 7.32, "HISS": 7.42, "r²SCAN": 8.04}], "agreement": {"margin": 0.05, "all methods": {"on_each_member's_sign": {"agree": 2, "disagree": 0}, "on_each_pair's_order": {"agree": 1, "disagree": 0}}, "HISS against HSE06": {"on_each_member's_sign": {"agree": 2, "disagree": 0}, "on_each_pair's_order": {"agree": 1, "disagree": 0}, "mean_difference": 0.11, "mean_absolute_difference_as_percent_of_the_mean_size": 1.7, "mean_absolute_difference_in_changes_between_members_as_percent_of_their_mean_size": 1.1}, "r²SCAN against HSE06": {"on_each_member's_sign": {"agree": 2, "disagree": 0}, "on_each_pair's_order": {"agree": 1, "disagree": 0}, "mean_difference": 0.695, "mean_absolute_difference_as_percent_of_the_mean_size": 10.8, "mean_absolute_difference_in_changes_between_members_as_percent_of_their_mean_size": 2.9}}}, {"quantity": "the energy that passivation takes up, in eV, with atoms exchanged with their elements and the Fermi level at mid-gap in the material that each member names", "methods_and_checks": [{"for": ["0%: a dangling bond on Ga, backed by three N, with GaN"], "about": "Plane-wave PAW DFT, with waves that fade out about a cutoff of 510 eV and end at 561, the one k-point (¼, ¼, ¼) and 0.01 eV of Gaussian smearing. The meta-GGA r²SCAN and the screened hybrid HSE06 each relaxed all the atoms, at a fixed lattice. The learned potential PET-MAD proposed the forms. Each defect is in its lowest held charge, and a group such as OH is whole unless a note says otherwise. A layer's band edges are calculated apart, in the same functional on a k-mesh, and lined up by the potential at its inner atoms. They are the bulk material's, and lack a thin layer's confinement, though a monolayer's are those of the lone sheet. A crystal's have r²SCAN's shift from spin–orbit coupling, which nothing else has, and a glass's lie in the tails of its bands. Against 10 measured activation energies of H₂'s reaction with dangling bonds and of the H's loss, with zero-point terms, HSE06 was 0.35 eV off on average (16% of their size). That missed our marks, but beat predicting no change between like cases. The others' mean misses were: HISS 0.36 eV (17%), r²SCAN 0.39 eV (18%). At the Si and Ge of a channel, its barriers counted from H₂ in the gas were on average 0.33 eV too low (21%), and its energies to free an H atom 0.48 eV too high (18%). Some of the measured barriers count from H₂ dissolved in the oxide, which could move that first error by 0.1 eV (6%) either way. Those are all in Si, SiGe, SiC or SiO₂, and no other material's, passivant's or step's energy was checked. r²SCAN's anharmonic X–H stretches were on average 2.6% from 12 measured ones, some of them on free surfaces. That failed our check, as it did no better between like cases than predicting no change. Against 10 measured levels of dangling bonds at Si and SiC under SiO₂, HSE06 was 0.58 eV off on average (28% of the gap). That failed our check, as it did no better between like cases than predicting no change. On Si its +1/0 levels were on average 0.31 eV too low (28%), and its 0/−1 levels 0.13 eV too high (12%). On SiC those of a C adatom over a second-layer C, which may not be the measured centre, were 2.01 eV too high (62%). On the hollow site, which was tried afterwards, its +1/0 level was 0.43 eV too low (13%), and its 0/−1 level 0.92 eV too high (28%). Against 46 measured levels of main-group defects in bulk crystals, placed in the middle of such stacks' channels, HSE06 gave a value for 43, and was 0.13 eV off on average (7% of the gap). That missed our marks, but beat predicting no change between like cases. Against 24 measured levels of transition metals placed likewise, HSE06 was 0.18 eV off on average (13% of the gap). That passed our check. Against 9 measured levels in insulators, which are less surely assigned, HSE06 gave a value for 7, and was 0.54 eV off on average (8% of the insulator's calculated gap), mostly too low. That missed our marks, but beat predicting no change between like cases. Against 36 measured valence offsets at insulators, HSE06 was 0.73 eV off on average (36% of their size), mostly too low. That missed our marks, but beat predicting no change between like cases. HSE06's isotropic hyperfine couplings were a median of 22% from 9 measured ones. That missed our marks, but beat predicting no change between like cases. For Si₃N₄ on the polar faces of GaN, the HSE06 barrier for holes from amorphous Si₃N₄ into GaN, at its (0001) face, is 0.10 eV (23%) over the median of 4 laboratories' measurements, which span 1.6 eV. For Si₃N₄ on the polar faces of GaN, the HSE06 barrier for holes from GaN into amorphous Si₃N₄, at its (000-1) face, is 0.51 eV (11% of the latter layer's calculated gap) under the median of 2 laboratories' measurements. At the nitride's K centre (a dangling bond on Si with three N behind it), HSE06 had the neutral's spin on that Si, as measured, at 6 of 6 sites, and the measured negative U at 2 of 6 sites (with no value at 1). The mean of its two levels was 1.22 eV too low (27% of the gap). This is no independent check. "}, {"for": ["25%: a dangling bond on Al, backed by three N, with Al₀.₂₅Ga₀.₇₅N"], "about": "Plane-wave PAW DFT, with waves that fade out about a cutoff of 510 eV and end at 561, the one k-point (¼, ¼, ¼) and 0.01 eV of Gaussian smearing. The meta-GGA r²SCAN and the screened hybrid HSE06 each relaxed all the atoms, at a fixed lattice. The learned potential PET-MAD proposed the forms. Each defect is in its lowest held charge, and a group such as OH is whole unless a note says otherwise. A layer's band edges are calculated apart, in the same functional on a k-mesh, and lined up by the potential at its inner atoms. They are the bulk material's, and lack a thin layer's confinement, though a monolayer's are those of the lone sheet. A crystal's have r²SCAN's shift from spin–orbit coupling, which nothing else has, and a glass's lie in the tails of its bands. Against 10 measured activation energies of H₂'s reaction with dangling bonds and of the H's loss, with zero-point terms, HSE06 was 0.35 eV off on average (16% of their size). That missed our marks, but beat predicting no change between like cases. The others' mean misses were: HISS 0.36 eV (17%), r²SCAN 0.39 eV (18%). At the Si and Ge of a channel, its barriers counted from H₂ in the gas were on average 0.33 eV too low (21%), and its energies to free an H atom 0.48 eV too high (18%). Some of the measured barriers count from H₂ dissolved in the oxide, which could move that first error by 0.1 eV (6%) either way. Those are all in Si, SiGe, SiC or SiO₂, and no other material's, passivant's or step's energy was checked. r²SCAN's anharmonic X–H stretches were on average 2.6% from 12 measured ones, some of them on free surfaces. That failed our check, as it did no better between like cases than predicting no change. Against 10 measured levels of dangling bonds at Si and SiC under SiO₂, HSE06 was 0.58 eV off on average (28% of the gap). That failed our check, as it did no better between like cases than predicting no change. On Si its +1/0 levels were on average 0.31 eV too low (28%), and its 0/−1 levels 0.13 eV too high (12%). On SiC those of a C adatom over a second-layer C, which may not be the measured centre, were 2.01 eV too high (62%). On the hollow site, which was tried afterwards, its +1/0 level was 0.43 eV too low (13%), and its 0/−1 level 0.92 eV too high (28%). Against 46 measured levels of main-group defects in bulk crystals, placed in the middle of such stacks' channels, HSE06 gave a value for 43, and was 0.13 eV off on average (7% of the gap). That missed our marks, but beat predicting no change between like cases. Against 24 measured levels of transition metals placed likewise, HSE06 was 0.18 eV off on average (13% of the gap). That passed our check. Against 9 measured levels in insulators, which are less surely assigned, HSE06 gave a value for 7, and was 0.54 eV off on average (8% of the insulator's calculated gap), mostly too low. That missed our marks, but beat predicting no change between like cases. Against 36 measured valence offsets at insulators, HSE06 was 0.73 eV off on average (36% of their size), mostly too low. That missed our marks, but beat predicting no change between like cases. HSE06's isotropic hyperfine couplings were a median of 22% from 9 measured ones. That missed our marks, but beat predicting no change between like cases. For Si₃N₄ on the polar faces of Al₀.₂₅Ga₀.₇₅N, the HSE06 barrier for holes from Al₀.₂₅Ga₀.₇₅N into amorphous Si₃N₄, at its (0001) face, is 0.83 eV (19% of the latter layer's calculated gap) under one laboratory's measurement. For Si₃N₄ on the polar faces of Al₀.₂₅Ga₀.₇₅N, the HSE06 barrier for electrons from Al₀.₂₅Ga₀.₇₅N into amorphous Si₃N₄, at its (0001) face, is 0.70 eV (94%) over one laboratory's measurement. At the nitride's K centre (a dangling bond on Si with three N behind it), HSE06 had the neutral's spin on that Si, as measured, at 6 of 6 sites, and the measured negative U at 2 of 6 sites (with no value at 1). The mean of its two levels was 1.22 eV too low (27% of the gap). This is no independent check. "}], "members": [{"member": "0%: a dangling bond on Ga, backed by three N, with GaN", "note": "At mid-gap HSE06 has the charge +1 when bare, and −1 with the passivant. The stack was built round an H atom at this site, so a larger passivant may have less room than one that was there as the insulator grew. In HSE06 the passivant isn't only a cap, as it also bonds to other atoms: in charge +1 and 0, Si229; in charge −1, Si194. Such a charge's energies aren't those of one bond. With the passivant: In HSE06's charge +1, 0 and −1 one of the stack's own H atoms has left its bond (N155–H156), which makes another defect. Its energy and levels include that reaction.", "HSE06": -2.86, "HISS": -3.17, "r²SCAN": -3.42}, {"member": "25%: a dangling bond on Al, backed by three N, with Al₀.₂₅Ga₀.₇₅N", "note": "At mid-gap HSE06 has the charge +1 when bare, and −1 with the passivant. The stack was built round an H atom at this site, so a larger passivant may have less room than one that was there as the insulator grew. In HSE06 the passivant isn't only a cap, as it also bonds to other atoms: in charge −1, Si194. Such a charge's energies aren't those of one bond. With the passivant: In HSE06's charge −1 one of the stack's own H atoms has left its bond (N185–H186), which makes another defect. Its energy and levels include that reaction.", "HSE06": -4.6, "HISS": -4.89, "r²SCAN": -5.21}], "agreement": {"margin": 0.05, "all methods": {"on_each_member's_sign": {"agree": 2, "disagree": 0}, "on_each_pair's_order": {"agree": 1, "disagree": 0}}, "HISS against HSE06": {"on_each_member's_sign": {"agree": 2, "disagree": 0}, "on_each_pair's_order": {"agree": 1, "disagree": 0}, "mean_difference": -0.3, "mean_absolute_difference_as_percent_of_the_mean_size": 8.0, "mean_absolute_difference_in_changes_between_members_as_percent_of_their_mean_size": 1.1}, "r²SCAN against HSE06": {"on_each_member's_sign": {"agree": 2, "disagree": 0}, "on_each_pair's_order": {"agree": 1, "disagree": 0}, "mean_difference": -0.585, "mean_absolute_difference_as_percent_of_the_mean_size": 15.7, "mean_absolute_difference_in_changes_between_members_as_percent_of_their_mean_size": 2.9}}}]}